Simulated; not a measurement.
{"formula": "C26H19N3O6", "space_group": "C2", "property": "relaxed structure and formation energy", "method": {"name": "r²SCAN+rVV10", "program": "dft", "known_error": "On molecular and organic crystals with hydrogen in our tests, none with a Hubbard U, it put 14 formation energies 0.1 eV per atom below their measured enthalpies, and made volumes 5% too small, on average. Its competing phases and elements may have used any of our builds. Put on one zero, their energies agreed within 0.13 meV per atom in nine of ten, but about one magnetic run in fifty ended in another state."}, "notes": ["The hull is built from a list of measured and predicted phases of these elements, in the same method. Most of those were relaxed by a learned potential and then loosely by DFT, which in a few left the potential's cell as it was.", "The formation energy leaves out zero-point energy, which matters with so much hydrogen.", "The cohesive energy is relative to free atoms, and not to free molecules.", "An organic compound can lie far above the hull and still keep, since its bonds change only over high barriers.", "The groups are judged by their atoms' distances, and leave out bonds to metals.", "A label such as C1 counts that element's sites, in the structure's order.", "The formation energy is relative to graphite, H₂ molecules, O₂ molecules and N₂ molecules.", "Our list of phases has no other structure of this formula, so none was compared.", "In a crystal of molecules, the gap in r²SCAN+rVV10 was typically 35 to 45% narrower than by G₀W₀ in our tests."], "values": {"formation_energy_eV_per_atom": -0.217, "energy_above_hull_meV_per_atom": 211, "cohesive_energy_eV_per_atom": 5.33, "band_gap_eV": 2.38, "gap_is_direct": true, "least_direct_gap_eV": 2.38, "density_g_per_cm3": 1.46, "volume_Å3_per_atom": 9.91, "magnetic_order": "none", "covalent_groups_of_non_metals_per_formula_unit": {"C16H9NO6": 1, "C5H5N": 2}, "dimensions_of_bonding": 0, "is_polar": true, "nearest_neighbours_Å": {"H–O": 1.05, "C–H": 1.08, "C–O": 1.21, "C–N": 1.34, "C–C": 1.38}, "neighbours": {"C1": "2 C at 1.39 Å and 1 N at 1.42 Å", "C2, C3, C6, C8, C11, C12 and C14": "1 H at 1.08 Å and 2 C at 1.38 to 1.40 Å (C–C–C 118 to 121°)", "C4 and C7": "3 C at 1.38 to 1.49 Å", "C5": "1 O at 1.21 Å, 1 N at 1.41 Å and 1 C at 1.48 Å", "C9": "2 O at 1.22 and 1.32 Å (124° apart) and 1 C at 1.49 Å", "C10 and C13": "1 H at 1.09 Å, 1 N at 1.34 Å and 1 C at 1.38 to 1.39 Å (N–C–C 122 to 123°)", "H1, H2, H3, H4, H6, H7, H8, H9 and H10": "1 C at 1.08 to 1.09 Å", "H5": "1 O at 1.05 Å, facing 1 N at 1.54 Å (O–H···N 177°)", "O1 and O3": "1 C at 1.21 to 1.22 Å", "O2": "1 H at 1.05 Å and 1 C at 1.32 Å", "N1": "3 C (2 at 1.41 and 1 at 1.42 Å)", "N2": "2 C at 1.34 Å (119° apart)"}, "lowest_mixture_of_other_formulas": [{"formula": "C", "share_of_atoms": 0.472}, {"formula": "NH3·H2O", "space_group": "Pbca", "share_of_atoms": 0.259, "formation_energy_eV_per_atom": -0.675}, {"formula": "(NH4)2CO3·H2O", "space_group": "Pnma", "share_of_atoms": 0.157, "formation_energy_eV_per_atom": -0.855, "structure_is_from": "OQMD"}, {"formula": "H2O", "space_group": "R-3", "share_of_atoms": 0.111, "formation_energy_eV_per_atom": -1.067, "structure_is_from": "the Materials Project"}], "energy_above_that_mixture_meV_per_atom": 211}, "structure": {"cell": {"a": 23.417, "b": 12.637, "c": 3.639, "beta": 96.24}, "sites": [["C", "2a", 0, 0, 0], ["C", "2a", 0, 0.2188, 0], ["C", "4c", 0.0274, 0.5263, 0.941], ["C", "4c", 0.0273, 0.7141, 0.9411], ["C", "4c", 0.0451, 0.8251, 0.8937], ["C", "4c", 0.0472, 0.0539, 0.173], ["C", "4c", 0.0471, 0.164, 0.1717], ["C", "4c", 0.0556, 0.621, 0.8808], ["C", "4c", 0.0975, 0.2208, 0.3645], ["C", "4c", 0.1981, 0.5155, 0.5934], ["C", "4c", 0.2083, 0.9958, 0.0826], ["C", "4c", 0.222, 0.8912, 0.0151], ["C", "4c", 0.2239, 0.3541, 0.8534], ["C", "4c", 0.251, 0.5592, 0.7168], ["H", "2a", 0, 0.3042, 0], ["H", "4c", 0.0484, 0.4518, 0.8968], ["H", "4c", 0.0832, 0.0114, 0.3148], ["H", "4c", 0.0981, 0.6218, 0.7884], ["H", "4c", 0.1295, 0.3603, 0.4871], ["H", "4c", 0.1655, 0.561, 0.4268], ["H", "4c", 0.1668, 0.0281, 0.9794], ["H", "4c", 0.1911, 0.8398, 0.8615], ["H", "4c", 0.2104, 0.2732, 0.8954], ["H", "4c", 0.239, 0.14, 0.3513], ["O", "4c", 0.0881, 0.8584, 0.7771], ["O", "4c", 0.0923, 0.3247, 0.354], ["O", "4c", 0.139, 0.1741, 0.5195], ["N", "2a", 0, 0.8879, 0], ["N", "4c", 0.1846, 0.4152, 0.6615]], "relaxed_in": "r²SCAN+rVV10", "before_relaxation": {"source": "a measured one from the Crystallography Open Database", "space_group": "C2", "cell": {"a": 23.784, "b": 12.799, "c": 3.833, "beta": 98.11}, "sites": [["C", "2a", 0, 0, 0], ["C", "2a", 0, 0.2149, 0], ["C", "4c", 0.0267, 0.5309, 0.9466], ["C", "4c", 0.0265, 0.7155, 0.9454], ["C", "4c", 0.0441, 0.8258, 0.9012], ["C", "4c", 0.0463, 0.0527, 0.1763], ["C", "4c", 0.0464, 0.1613, 0.1742], ["C", "4c", 0.0543, 0.624, 0.8902], ["C", "4c", 0.0964, 0.2177, 0.3658], ["C", "4c", 0.1963, 0.5134, 0.5976], ["C", "4c", 0.2113, 0.998, 0.0818], ["C", "4c", 0.2234, 0.8968, 0.0198], ["C", "4c", 0.2238, 0.3576, 0.8464], ["C", "4c", 0.2483, 0.5579, 0.723], ["H", "2a", 0, 0.2876, 0], ["H", "4c", 0.0443, 0.4676, 0.9121], ["H", "4c", 0.0769, 0.0159, 0.2947], ["H", "4c", 0.0901, 0.6243, 0.8183], ["H", "4c", 0.1201, 0.3465, 0.4622], ["H", "4c", 0.1688, 0.5544, 0.4659], ["H", "4c", 0.1761, 0.0261, 0.9931], ["H", "4c", 0.1966, 0.8543, 0.889], ["H", "4c", 0.2158, 0.2882, 0.8911], ["H", "4c", 0.2443, 0.1274, 0.3248], ["O", "4c", 0.0859, 0.8583, 0.7938], ["O", "4c", 0.0913, 0.3198, 0.3557], ["O", "4c", 0.1374, 0.1723, 0.5182], ["N", "2a", 0, 0.8871, 0], ["N", "4c", 0.1841, 0.4143, 0.6581]]}}, "measured": ["Measured at an unlisted temperature: a = 23.784 Å, b = 12.799 Å, c = 3.833 Å and β = 98.11° (Singh et al., Crystal Growth & Design, 2010; COD 4502292). The relaxed volume is 7.3% smaller. In the measured cell, the relaxed fractional coordinates put every atom but H within 0.09 Å of its measured place, and every H within 0.30 Å. A measured place of H is often rough, above all where it was found with X-rays, which hardly see H and put it too near the atom that it is bonded to."], "notes_on_the_results": {"notes": ["DFT reaches this structure both by itself and after a learned potential has taken the relaxation's first steps. No distortion of lower symmetry was looked for, except any that an order of spins or orbitals brings, so the crystal may be unstable against one.", "Its volume ends 7% smaller than in the measured structure from which it began. The calculation leaves out thermal and zero-point expansion.", "The strongest bonds, judged by their lengths, form separate C₁₆H₉O₆N and C₅H₅N groups, and the shortest contact between those is H–N at 1.54 Å. Between atoms other than H it is O–N at 2.59 Å.", "No moments survive from a start with parallel spins.", "The band gap is direct, at the zone-boundary point k = (0.5, 0.5, 0). The conduction bands are as low at Γ, to within 0.01 eV. Here k is in the reciprocal axes of the conventional cell."]}, "run_times": {"relaxation_and_ground_state": ["The learned potential PET-MAD, first guess at the structure, which DFT may not use (54 atoms): 34 s on 4 vCPUs (AMD EPYC).", "r²SCAN+rVV10 single point, 2 runs (54 atoms, 18 k-points, spin-polarised): 13 to 18 s each on 16 vCPUs (AMD EPYC).", "r²SCAN+rVV10 relaxation, 5 runs (54 atoms): from 13 s (21 k-points, 2 steps) to 36 s (18 k-points, 12 steps) on 16 vCPUs (AMD EPYC), summing to 2.0 min.", "r²SCAN+rVV10 single point with band energies, 2 runs (54 atoms, 21 k-points): 21 s (bands at 28 k-points) and 27 s (bands at 48 k-points) on 16 vCPUs (AMD EPYC).", "Together these used 55 vCPU-minutes."]}}